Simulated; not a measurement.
{"formula": "Cs2TcO4", "space_group": "Pnma", "property": "electric field gradients and quadrupole couplings", "method": {"name": "r²SCAN", "program": "dft", "known_error": "In our tests on 74 crystals, none a known magnet or with a U, 83 quadrupole couplings lay typically 10% from the measured ones, but small ones can be far off, and in four salts with nearly degenerate d orbitals Fe's Mössbauer splittings were mostly 1.6 to 3 times too large."}, "notes": ["The gradients are for atoms at rest. Vzz is the tensor's principal value of largest size. A coupling is the size of eQVzz/h, for the isotope's tabulated quadrupole moment Q (Stone, IAEA, INDC(NDS)-0833, 2021). A site's number counts its element's sites in the structure's order.", "The gradients are those of the magnetic state, whose order, uneven filling of the orbitals or slight distortion can give a site a gradient or an asymmetry that the structure's symmetry forbids. Where it makes a site's atoms differ, the largest is given. An NQR line leaves out the hyperfine field of that order, which would split it.", "The remaining notes are on the crystal's structure and ground state.", "r²SCAN can choose the wrong magnetic order, or give one to a crystal that really has none."], "caution": "Some of these results are doubtful; see the notes after them.", "values": {"sites": {"Cs1": {"Vzz_1e21_V_per_m2": -7.34, "asymmetry": 0.39, "isotope": "133Cs", "quadrupole_coupling_size_MHz": 0.609, "highest_NQR_line_MHz": 0.128}, "Cs2": {"Vzz_1e21_V_per_m2": -0.68, "asymmetry": 0.58, "isotope": "133Cs", "quadrupole_coupling_size_MHz": 0.056, "highest_NQR_line_MHz": 0.012}, "Tc": {"Vzz_1e21_V_per_m2": -8.42, "asymmetry": 0.1, "isotope": "99Tc", "quadrupole_coupling_size_MHz": 26.3, "highest_NQR_line_MHz": 4.37}, "O1": {"Vzz_1e21_V_per_m2": -5.34, "asymmetry": 0.79, "Vzz_axis": "at 84° to its shortest bond (to Tc)", "isotope": "17O", "quadrupole_coupling_size_MHz": 3.3, "highest_NQR_line_MHz": 0.904}, "O2": {"Vzz_1e21_V_per_m2": -4.81, "asymmetry": 0.81, "Vzz_axis": "at 83° to its shortest bond (to Tc)", "isotope": "17O", "quadrupole_coupling_size_MHz": 2.98, "highest_NQR_line_MHz": 0.813}, "O3": {"Vzz_1e21_V_per_m2": -5.16, "asymmetry": 0.86, "Vzz_axis": "at 84° to its shortest bond (to Tc)", "isotope": "17O", "quadrupole_coupling_size_MHz": 3.19, "highest_NQR_line_MHz": 0.865}}}, "structure": {"cell": {"a": 8.553, "b": 6.485, "c": 11.499}, "sites": [["Cs", "4c", 0.0072, 0.25, 0.2048], ["Cs", "4c", 0.3345, 0.25, 0.9128], ["Tc", "4c", 0.2755, 0.25, 0.5786], ["O", "4c", 0.1987, 0.25, 0.4353], ["O", "4c", 0.4801, 0.25, 0.5973], ["O", "8d", 0.2067, 0.0181, 0.6412]], "relaxed_in": "r²SCAN", "starting_structure": "a guess, made by putting other elements into another crystal's structure, and relaxing or resizing it with learned potentials"}, "ground_state": {"method": "r²SCAN", "program": "dft", "energy_above_hull_meV_per_atom": 0, "magnetic_order": "antiferromagnetic", "kind_of_order_is_decided_in_this_method": false}, "notes_on_the_results": {"notes": ["By Löwdin's projections, O1's p orbital along the axis of Vzz holds 1.70 electrons, and the two across it 1.54 each on average; O2's p orbital along the axis of Vzz holds 1.70 electrons, and the two across it 1.54 each on average; O3's p orbital along the axis of Vzz holds 1.70 electrons, and the two across it 1.54 each on average. These counts move charge from anions to cations, so they compare only between sites with like neighbours, and to about 0.03 electron. In our tests an imbalance of under 0.2 electron followed the gradient poorly.", "Where the asymmetry is near 1, Vzz's sign and axis say little.", "The remaining notes are on the crystal's structure and ground state.", "The magnetic order is undecided, since the lowest states are too close to rank with confidence.", "Without a U, the gap in r²SCAN of a compound with moments on an open d shell can be several times too narrow."]}, "run_times": {"this_property": ["r²SCAN single point with electric field gradients (28 atoms, 72 k-points, spin-polarised): 69 s on 16 vCPUs (Intel Xeon).", "r²SCAN single point (28 atoms, 72 k-points, spin-polarised): 90 s on 16 vCPUs (Intel Xeon).", "Together these used 42 vCPU-minutes."]}}